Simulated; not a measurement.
{"formula": "Ti2Mo2Ni", "space_group": "I4/mmm", "property": "electric field gradients and quadrupole couplings", "method": {"name": "r²SCAN", "program": "our DFT code", "known_error": "In our tests on 74 crystals, 83 quadrupole couplings of various elements lay typically 10% from the measured ones, and within 25% four times in five, though small ones can be far off."}, "notes": ["The gradients are for atoms at rest. Vzz is the tensor's principal value of largest size. A coupling is the size of eQVzz/h, for the isotope's tabulated quadrupole moment Q (Stone, IAEA, INDC(NDS)-0833, 2021).", "The gradient at Ni is less sure than the known error says. In our repeats of gradients over 0.3 × 10²¹ V/m² that passed our other checks, our DFT code's and VASP's sizes differed by over a quarter at 17 of 48 sites of Ni and 12 of 44 of Ir, against 4% of all others."], "caution": "Some of these results are doubtful; see the notes after them.", "values": {"sites": {"Ti": {"Vzz_1e21_V_per_m2": 1.28, "asymmetry": 0.0, "Vzz_axis": "along c (towards a neighbouring Ti)", "isotope": "49Ti", "quadrupole_coupling_size_MHz": 7.66, "highest_NQR_line_MHz": 1.64}, "Mo": {"Vzz_1e21_V_per_m2": 2.21, "asymmetry": 0.0, "isotope": "95Mo", "quadrupole_coupling_size_MHz": 1.18, "highest_NQR_line_MHz": 0.353}, "Ni": {"Vzz_1e21_V_per_m2": -0.63, "asymmetry": 0.0, "isotope": "61Ni", "quadrupole_coupling_size_MHz": 2.49, "highest_NQR_line_MHz": 1.24}}}, "structure": {"cell": {"a": 3.111, "c": 15.265}, "sites": [["Ti", "4e", 0, 0, 0.405], ["Mo", "4e", 0, 0, 0.2005], ["Ni", "2a", 0, 0, 0]], "relaxed_in": "r²SCAN", "starting_structure": "a guess, made by putting other elements into another crystal's structure, and relaxing or resizing it with learned potentials"}, "ground_state": {"method": "r²SCAN", "program": "our DFT code", "energy_above_hull_meV_per_atom": 0, "magnetic_order": "none"}, "notes_on_the_results": {"notes": ["At Mo and Ni, a coarser mesh of k-points may change the gradient by up to a quarter, or by 0.04 × 10²¹ V/m² where it is small."]}, "run_times": {"this_property": ["Our DFT code, r²SCAN single point with electric field gradients, 2 runs (5 atoms): 16 s (2,700 k-points) and 30 s (5,400 k-points) on 4 vCPUs (AMD EPYC)."]}}